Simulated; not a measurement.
{"formula": "KHC4O4Cl2", "space_group": "P1", "property": "effective masses", "method": {"name": "r²SCAN without spin–orbit coupling or phonons, as the bare bands' conductivity masses, averaged over each edge's carriers at 300 K", "program": "The DFT code and BoltzTraP2 26.3.1"}, "notes": ["A carrier's mass is the harmonic mean over directions.", "The distance to the next band is the least at one k-point, among the states within 0.1 eV of the edge.", "Values are capped at 50 mₑ. A heavier mass is only rough, and the interpolation's noise can make it far too light.", "Coordinates of k are in the reciprocal axes of the conventional cell.", "The remaining notes are on the crystal's structure and ground state.", "The gap in r²SCAN is typically 20 to 30% too narrow, by our tests."], "caution": "Some of these results are doubtful; see the notes after them.", "structure": {"cell": {"a": 5.086, "b": 7.863, "c": 8.936, "alpha": 81.29, "beta": 84.57, "gamma": 89.57}, "sites": [["K", "1a", 0, 0, 0], ["K", "1a", 0.3991, 0.3066, 0.7583], ["H", "1a", 0.2245, 0.6564, 0.8742], ["H", "1a", 0.6985, 0.1508, 0.3627], ["C", "1a", 0.5009, 0.387, 0.1943], ["C", "1a", 0.5196, 0.7957, 0.7498], ["C", "1a", 0.5527, 0.2074, 0.1601], ["C", "1a", 0.6453, 0.5259, 0.1319], ["C", "1a", 0.756, 0.7854, 0.6394], ["C", "1a", 0.8463, 0.1087, 0.6036], ["C", "1a", 0.8855, 0.5167, 0.0202], ["C", "1a", 0.8986, 0.9252, 0.5756], ["O", "1a", 0.4034, 0.6479, 0.7989], ["O", "1a", 0.4471, 0.9336, 0.7876], ["O", "1a", 0.4712, 0.1573, 0.05], ["O", "1a", 0.6738, 0.1043, 0.2592], ["O", "1a", 0.7247, 0.2031, 0.5053], ["O", "1a", 0.9336, 0.1563, 0.7153], ["O", "1a", 0.9537, 0.3736, 0.9892], ["O", "1a", 0.9973, 0.6607, 0.9678], ["Cl", "1a", 0.1684, 0.9119, 0.4482], ["Cl", "1a", 0.2301, 0.3946, 0.3223], ["Cl", "1a", 0.5629, 0.7249, 0.1795], ["Cl", "1a", 0.8376, 0.5851, 0.5934]], "relaxed_in": "r²SCAN", "starting_structure": "a measured one from the Crystallography Open Database"}, "values": {"electron_mass_mₑ": 5.0, "electron_masses_by_direction_mₑ": {"at 6° from a": 2.2, "at 16° from b": 8.7, "at 16° from the normal to the ab plane": 40}, "electron_density_of_states_mass_mₑ": 5.8, "effective_density_of_conduction_states_at_300_K_per_cm3": 3.5e+20, "conduction_bottom_at": "zone-boundary point k = (0.5, 0, 0.5)", "distance_to_the_next_conduction_band_eV": 0.13, "hole_mass_mₑ": 4.5, "hole_masses_by_direction_mₑ": {"at 2° from b": 2.0, "at 2° from a": 6.6, "at 2° from the normal to the ab plane": "over 50"}, "hole_density_of_states_mass_mₑ": 6.1, "effective_density_of_valence_states_at_300_K_per_cm3": 3.7e+20, "valence_top_at": "zone-boundary point k = (0.5, 0, 0)", "distance_to_the_next_valence_band_eV": 0.13}, "ground_state": {"method": "r²SCAN", "program": "dft", "energy_above_hull_meV_per_atom": 246, "magnetic_order": "none"}, "notes_on_the_results": {"notes": ["The valence band comes within 0.02 eV of its top at the zone-boundary point k = (0.5, 0, 0.5) too.", "Holes, whose edge lies at the zone-boundary point k = (0.5, 0, 0): 2.01 mₑ at 2° from b, 6.60 at 2° from a and 77 at 2° from the normal to the ab plane, with a harmonic mean of 4.53. Their band comes within 0.02 eV of that edge at the zone-boundary point k = (0.5, 0, 0.5), where the gap counts as direct. Their density-of-states mass, with all bands and valleys, is 6.05 mₑ. At the edge's own wavevector, the next band lies 0.19 eV lower. Among the states within 0.1 eV of the edge, that vertical distance falls to about 0.13 eV."], "on_the_method": {"known_error": "We have no test on bands as narrow as its electrons' and holes', whose masses depend strongly on the functional, and whose real carriers often hop as small polarons."}}, "run_times": {"this_property": ["r²SCAN single point with band energies, 5 runs (24 atoms, 30 k-points): from 17 s (bands at 66 k-points) to 38 s (bands at 320 k-points) on 16 vCPUs (AMD EPYC), summing to 2.4 min.", "r²SCAN single point with band energies (24 atoms, 30 k-points, bands at 1 k-point): 19 s on 4 vCPUs (AMD EPYC).", "BoltzTraP2, band interpolation and Boltzmann transport (24 atoms, 5 bands, 397 irreducible k-points): 4 s on 4 vCPUs (AMD EPYC).", "Together these used 39 vCPU-minutes."]}}